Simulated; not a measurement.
{"formula": "La2FePdO6", "space_group": "C2/m", "property": "Bader charges", "method": {"name": "r²SCAN+U (U = 2.5 eV on Fe), with Bader's analysis of the density", "program": "our DFT code", "known_error": "In our tests on over 100 crystals, our DFT code's and VASP's mean charges of an element differed by 0.01 e in the median, and by about 0.3 e at most, in perchlorates, where our DFT code's match a calculation with all the electrons."}, "notes": ["A Bader charge is not an oxidation state: in a salt it's usually smaller, and in an alloy it also counts how the atoms share the space.", "Our own script averages the atoms' charges, and gives any maximum of the density on a bond between two like atoms of a non-metal or metalloid to those atoms.", "The remaining notes are on the crystal's structure and ground state.", "r²SCAN+U can choose the wrong magnetic order, or give one to a crystal that really has none."], "caution": "The crystal's structure or ground state is in some doubt; see the notes after the results.", "values": {"mean_charges_e": {"La": 2.16, "Fe": 1.89, "Pd": 1.21, "O": -1.23}, "mean_basin_volumes_Å3": {"La": 17.9, "Fe": 7.2, "Pd": 12.0, "O": 11.9}}, "structure": {"cell": {"a": 9.901, "b": 5.506, "c": 5.599, "beta": 123.96}, "sites": [["La", "4i", 0.248, 0, 0.7357], ["Fe", "2a", 0, 0, 0], ["Pd", "2d", 0, 0.5, 0.5], ["O", "4i", 0.2325, 0, 0.1404], ["O", "8j", 0.0565, 0.249, 0.3048]], "relaxed_in": "r²SCAN+U (U = 2.5 eV on Fe)", "starting_structure": "a calculated one from the Alexandria database"}, "ground_state": {"method": "r²SCAN+U", "program": "our DFT code", "energy_above_hull_meV_per_atom": 51, "magnetic_order": "ferrimagnetic"}, "notes_on_the_results": {"notes": ["The remaining notes are on the crystal's structure and ground state.", "The crystal's relaxation began in space group R-3 with 10 atoms in the primitive cell, and didn't keep that symmetry.", "The crystal has moments on Pd, which has no U, and in our tests on such compounds the gap in r²SCAN+U was typically a third of HSE06's."]}, "run_times": {"this_property": ["Our DFT code, r²SCAN+U single point with Bader charges (20 atoms, 150 k-points, spin-polarised): 64 s on 16 vCPUs (AMD EPYC)."]}}